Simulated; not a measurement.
{"formula": "Ca2Cu3Ge2", "space_group": "C2/m", "property": "Bader charges", "method": {"name": "r²SCAN, with Bader's analysis of the density", "program": "our DFT code", "known_error": "In our tests on over 100 crystals, our DFT code's and VASP's mean charges of an element differed by 0.01 e in the median, and by about 0.3 e at most, in perchlorates, where our DFT code's match a calculation with all the electrons."}, "notes": ["Sites are numbered by element in the order of the structure's list, and are given only where an element's atoms differ by 0.05 e or more.", "A Bader charge is not an oxidation state: in a salt it's usually smaller, and in an alloy it also counts how the atoms share the space.", "Our own script averages the atoms' charges, and gives any maximum of the density on a bond between two like atoms of a non-metal or metalloid to those atoms.", "Electrons between the atoms, as in an electride, count as an atom's unless the density has a maximum there."], "structure": {"cell": {"a": 10.433, "b": 4.145, "c": 6.487, "beta": 115.48}, "sites": [["Ca", "4i", 0.3519, 0, 0.2423], ["Cu", "2a", 0, 0, 0], ["Cu", "4i", 0.099, 0, 0.418], ["Ge", "4i", 0.3606, 0, 0.7633]], "relaxed_in": "r²SCAN", "starting_structure": "a calculated one from the Alexandria database"}, "values": {"mean_charges_e": {"Ca": 1.35, "Cu": -0.35, "Ge": -0.82}, "charges_of_unlike_sites_e": {"Cu1": -0.19, "Cu2": -0.43}, "mean_basin_volumes_Å3": {"Ca": 13.7, "Cu": 17.2, "Ge": 23.9}}, "ground_state": {"method": "r²SCAN", "program": "our DFT code", "energy_above_hull_meV_per_atom": 107, "magnetic_order": "none"}, "run_times": {"this_property": ["Our DFT code, r²SCAN single point with Bader charges (7 atoms, 720 k-points): 12 s on 16 vCPUs (AMD EPYC)."]}}